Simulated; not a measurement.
{"material": "amorphous SrTiO₃", "defect": "interstitial Cu", "method": "These results are calculated by density functional theory, in the hybrid HSE06 unless a key names another functional. The film is modelled by 6 periodic cells, with no surface, which were chosen from 8 for a low energy and a wide gap. First the learned potential PET-MAD-S 1.6 quenched them from the melt at about 60 K/ps, with springs to keep hot anions from pairing. r²SCAN then aged each by keeping whichever of over 100 local disturbances lowered it, and r²SCAN+rVV10 relaxed it to zero stress. Plain r²SCAN then relaxed its atoms once more. Each site is a random hollow of a cell. The film only relaxes about the defect, and isn't melted or annealed with it, so an impurity that was there during growth may be bonded otherwise. The search can move the defect by a bond or more, and to another place at each charge. Our plane-wave PAW DFT code relaxed each charge at fixed volume and spin, first in r²SCAN (500 eV) from distorted starts and from the neighbouring charges' structures, and then in HSE06 (450 eV) from the best of those, at Γ. Spin–orbit coupling and zero-point motion are left out. Charged cells have Kumagai and Oba's correction, and vertical levels that of Gake et al., both in our own code, with the film's dielectric constants from perturbation theory in r²SCAN, at Γ in one to three of its cells.", "known_error": "In our tests, mostly on vacancies, H and main-group guests in oxides and nitrides, a site's thermodynamic level in HSE06 moved by 0.05 eV in VASP at the same structures (root mean square), by 0.2 in a cell four times as large, and by 0.2 with 60% more starts, which moved a mean of six sites by 0.1. Most hardly moved, and a few by 1 eV or more. Those starts moved HSE06's vertical levels by 0.4 eV, and formation energies in both HSE06 and r²SCAN by 0.2, apart from two sites in Si₃N₄. Where we compared them, HSE06's gaps of such cells lay from about 1.5 eV under measured ones (SiO₂ and AlN) to about 1 over (Nb₂O₅), so whether a level near an edge is in a real film's gap isn't settled.", "check_against_measurements": "In HSE06, eleven vertical levels in amorphous oxides were 0.9 eV from measured absorption, photoemission and detrapping energies (root mean square), which misses our bar of 0.6, though an absorption also has the attraction that these leave out. The error in a change was 1.2 eV, against 2.1 for predicting none. HSE06's thermodynamic levels in two silicate glasses failed against redox potentials in melts: under 80% of pairs were in order, and changes were worse than predicting none. A melt compensates each charge and these cells don't, and the errors follow the defect's charge, by about 1 eV for each unit.", "definitions": "A level is the Fermi level at which two relaxed charges are equal in energy, whatever barrier lies between them. A vertical level keeps the atoms of its first charge, and has no attraction between electron and hole. Each method's edges are its own highest filled and lowest empty levels of the same cell with nothing added. They can be tail states, and they and the film's own traps can lie on the miscoordinated atoms that a fast quench leaves. U is the level at which a charge gains an electron less that at which it loses one. It is given only at sites where every carrier is on or beside the defect, and the spin on the Cu changes in both steps with no bond between anions made or broken, so its mean needn't be the difference of the mean levels. A carrier counts as spread if under about half of it lies in a sphere of 15 atoms' volume. So small a cell can't hold a shallow, hydrogen-like state. A state with no unpaired electron is spin-restricted. Each method has its own state of each charge, which is the lowest that it found, except that one with a spread carrier has to be 0.7 eV lower to count, and one with a carrier trapped elsewhere 0.5 eV. Charges that weren't tried can be lower, as the film itself can trap further carriers. A bond is any contact within 0.45 Å of the covalent radii's sum that no third atom bridges at over 80°. Formation energies have the Fermi level at the method's own valence edge, and exchange atoms with fcc Cu. They leave out what the glass itself gained, where undoing the defect shows a gain. If the Cu held all the change, its formal valence would be the charge. An atom's spin or share is that in its Voronoi cell.", "charges_tried": ["+3", "+2", "+1", "0", "−1"], "site": "5 of 6", "place_angstrom": [11.37, 0.98, 5.52], "the_host_cells_atoms_by_number_of_bonds_in_r2scan": {"O": {"3": 14, "4": 40, "5": 9}, "Sr": {"4": 1, "6": 6, "7": 7, "8": 6, "9": 1}, "Ti": {"4": 6, "5": 13, "6": 2}}, "structure_before_relaxing_made_from_the_r2scan_host": {"lattice_angstrom": [[11.443, -0.013, 0.258], [-0.013, 11.755, 0.072], [0.257, 0.072, 11.609]], "positions_angstrom": {"O1": [4.34, 10.7, 6.06], "O2": [10.45, 4.38, 7.24], "O3": [7.35, 6.31, 5.52], "O4": [7.65, 3.07, 11.07], "O5": [8.43, 11.63, 3.08], "O6": [7.94, 4.73, 8.48], "O7": [0.7, 8.06, 2.17], "O8": [5.87, 0.9, 9.44], "O9": [1.6, 5.86, 6.23], "O10": [5.64, 9.7, 1.68], "O11": [1.73, 10.76, 7.33], "O12": [8.86, 8.79, 3.14], "O13": [4.1, 3.38, 1.82], "O14": [6.1, 6.74, 1.42], "O15": [4.25, 10.27, 8.9], "O16": [2.01, 8.02, 4.52], "O17": [1.62, 9.99, 0.01], "O18": [11.07, 3.3, 2.22], "O19": [4.12, 8.38, 11.64], "O20": [3.61, 1.68, 7.8], "O21": [8.29, 1.1, 8.62], "O22": [6.29, 0.63, 0.4], "O23": [1.92, 2.21, 3.44], "O24": [10.92, 5.05, 10.88], "O25": [8.32, 4.06, 1.99], "O26": [9.1, 7.48, 9.55], "O27": [6.93, 8.7, 7.88], "O28": [6.78, 1.25, 5.83], "O29": [1.42, 7.29, 11.26], "O30": [10.83, 2.08, 9.35], "O31": [1.5, 4.2, 8.92], "O32": [3.28, 1.31, 10.6], "O33": [2.77, 9.96, 2.52], "O34": [6.41, 3.87, 4.33], "O35": [11.38, 11.18, 10.35], "O36": [10.83, 11.77, 7.63], "O37": [3.12, 6.99, 1.96], "O38": [9.72, 2.62, 4.62], "O39": [10.05, 9.52, 0.48], "O40": [3.29, 8.16, 7.22], "O41": [9.75, 6.94, 1.4], "O42": [9.05, 0.6, 10.99], "O43": [6.82, 9.38, 10.59], "O44": [9.16, 10.25, 9.05], "O45": [3.76, 3.14, 5.32], "O46": [4.75, 3.79, 9.49], "O47": [4.45, 5.95, 5.08], "O48": [1.23, 6.91, 8.7], "O49": [-0.01, 8.61, 6.85], "O50": [5.95, 3.65, 6.85], "O51": [1.03, 10.86, 4.77], "O52": [1.07, 2.55, 6.78], "O53": [9.89, 10.51, 5.44], "O54": [0.07, 0.87, 0.72], "O55": [2.14, 4.75, 11.5], "O56": [11.34, 10.33, 2.57], "O57": [6.95, 10.01, 5.02], "O58": [4.85, 1.55, 3.76], "O59": [4.7, 8.03, 3.62], "O60": [6.16, 5.99, 10.2], "O61": [2.41, 4.99, 3.53], "O62": [5.42, 6.05, 7.55], "O63": [10.15, 5.37, 3.9], "Sr64": [5.04, 10.84, 3.7], "Sr65": [5.62, 8.16, 5.9], "Sr66": [10.92, 0.76, 3.5], "Sr67": [7.92, 6.43, 3.09], "Sr68": [4.25, 5.22, 0.27], "Sr69": [1.53, 0.77, 8.87], "Sr70": [3.31, 4.34, 7.3], "Sr71": [9.17, 6.46, 7.28], "Sr72": [0.46, 4.13, 4.95], "Sr73": [6.42, 2.5, 1.97], "Sr74": [8.48, 2.77, 6.85], "Sr75": [2.6, 0.95, 5.59], "Sr76": [4.97, 7.93, 9.34], "Sr77": [6.53, 11.28, 7.51], "Sr78": [7.78, 10.48, 0.9], "Sr79": [8.44, 5.74, 11.17], "Sr80": [11.22, 8.72, 9.87], "Sr81": [4.69, 10.92, 11.26], "Sr82": [1.95, 2.4, 0.84], "Sr83": [0.48, 5.67, 1.74], "Sr84": [10.16, 2.73, 11.69], "Ti85": [7.4, 1.41, 10.54], "Ti86": [1.54, 7.42, 6.98], "Ti87": [4.41, 1.97, 9.35], "Ti88": [3.33, 3.31, 3.5], "Ti89": [9.64, 3.79, 3.23], "Ti90": [9.81, 0.26, 9.21], "Ti91": [7.98, 8.91, 9.33], "Ti92": [11.54, 3.4, 8.27], "Ti93": [1.34, 9.54, 3.39], "Ti94": [11.37, 10.42, 6.56], "Ti95": [3.36, 10.01, 7.39], "Ti96": [6.2, 4.89, 8.77], "Ti97": [5.63, 2.43, 5.22], "Ti98": [8.51, 10.29, 4.24], "Ti99": [2.12, 8.31, 0.69], "Ti100": [4.94, 8.05, 1.75], "Ti101": [3.2, 6.8, 3.87], "Ti102": [0.03, 10.91, 0.3], "Ti103": [1.11, 5.52, 10.19], "Ti104": [10.31, 8.51, 1.99], "Ti105": [5.98, 5.17, 5.72], "Cu106": [11.37, 0.98, 5.52]}}, "gap_in_hse06_ev": 4.97, "gap_in_r2scan_ev": 3.64, "levels": [{"charges": "+3/+2", "above_valence_edge_in_hse06_ev": 0.67, "below_conduction_edge_in_hse06_ev": 4.3, "above_valence_edge_in_r2scan_ev": 0.39}, {"charges": "+2/+1", "above_valence_edge_in_hse06_ev": 1.69, "below_conduction_edge_in_hse06_ev": 3.28, "above_valence_edge_in_r2scan_ev": 0.99}, {"charges": "+1/0", "above_valence_edge_in_hse06_ev": 3.96, "below_conduction_edge_in_hse06_ev": 1.01, "above_valence_edge_in_r2scan_ev": 3.41, "notes_on_hse06": ["Here a carrier lies mainly on the film's atoms beyond the defect's first neighbours at charge 0, in a trap that the film has anyway or that the defect made."]}, {"charges": "0/−1", "above_valence_edge_in_hse06_ev": 4.12, "below_conduction_edge_in_hse06_ev": 0.85, "above_valence_edge_in_r2scan_ev": 3.84, "notes_on_hse06": ["Here a carrier lies mainly on the film's atoms beyond the defect's first neighbours at charge 0 and −1, in a trap that the film has anyway or that the defect made."]}], "vertical_levels": [{"from_charge": "+3", "to_charge": "+2", "above_valence_edge_in_hse06_ev": 1.86, "below_conduction_edge_in_hse06_ev": 3.1}, {"from_charge": "+2", "to_charge": "+1", "above_valence_edge_in_hse06_ev": 3.32, "below_conduction_edge_in_hse06_ev": 1.64}, {"from_charge": "+1", "to_charge": "+2", "above_valence_edge_in_hse06_ev": 0.05, "below_conduction_edge_in_hse06_ev": 4.91}], "u_by_charge_in_hse06_ev": {"+2": 1.02}, "states_in_hse06": [{"charge": "+3", "unpaired_electrons": 0, "carriers": "on or beside the defect", "lowest_of_the_charges_tried_at_fermi_levels": "below 0.67 eV", "formation_energy_in_r2scan_ev": -2.6, "correction_included_in_hse06_ev": 1.32, "bonds_of_the_added_Cu": "O at 1.79, O at 1.79, O at 1.85, O at 1.92 Å", "other_minima": [{"uncorrected_energy_over_this_in_hse06_ev": 0.08, "unpaired_electrons": 2, "carriers": "some trapped elsewhere in the film"}, {"uncorrected_energy_over_this_in_hse06_ev": 0.3, "unpaired_electrons": 0}], "unpaired_electrons_tried_in_either_method": [0, 2], "starts": {"HSE06": 3, "r²SCAN": 20}, "largest_force_ev_per_angstrom": 0.024, "relaxed_positions_of_atoms_that_moved_over_0.15_angstrom": {"O3": [7.34, 6.29, 5.67], "O4": [7.57, 3.26, 11.3], "O5": [8.15, 11.41, 3.04], "O6": [7.85, 4.88, 8.58], "O8": [6.26, 1.33, 9.23], "O9": [1.76, 5.87, 6.22], "O12": [9.13, 8.69, 3.49], "O15": [4.18, 10.43, 8.89], "O17": [1.47, 9.8, -0.19], "O18": [11.03, 3.06, 2.4], "O21": [9.61, 1.72, 7.75], "O22": [6.19, 0.73, 0.48], "O24": [10.83, 5.16, 10.98], "O25": [8.39, 3.79, 2.27], "O26": [9.12, 7.81, 9.48], "O29": [1.6, 7.09, 11.25], "O30": [11.13, 1.85, 9.67], "O31": [1.2, 4.04, 8.84], "O32": [3.58, 1.24, 10.62], "O33": [2.75, 9.71, 2.19], "O34": [6.45, 3.94, 4.5], "O35": [11.16, 10.98, 10.23], "O36": [10.77, 11.45, 7.56], "O38": [9.79, 2.1, 4.9], "O39": [9.97, 9.45, 0.59], "O41": [9.69, 6.87, 1.55], "O42": [8.95, 0.83, 10.83], "O44": [8.57, 10.89, 8.88], "O49": [0.12, 8.57, 6.62], "O50": [5.79, 3.73, 6.97], "O51": [1.28, 10.69, 4.64], "O52": [0.95, 2.37, 6.69], "O53": [10.19, 11.07, 5.24], "O54": [0.23, 0.71, 0.55], "O55": [1.98, 4.52, 11.46], "O57": [7.24, 10.06, 5.24], "O60": [6.02, 6.03, 10.24], "O63": [10.02, 5.0, 4.14], "Sr64": [5.55, 11.07, 3.74], "Sr66": [11.38, 0.73, 3.36], "Sr67": [7.96, 6.22, 3.24], "Sr68": [4.1, 5.24, 0.24], "Sr69": [1.74, 0.53, 9.17], "Sr70": [3.18, 4.24, 7.42], "Sr72": [0.56, 4.19, 5.05], "Sr73": [6.32, 2.65, 2.06], "Sr74": [8.28, 3.3, 6.67], "Sr79": [8.31, 6.01, 11.14], "Sr80": [11.34, 8.49, 10.11], "Sr81": [4.69, 10.83, 11.4], "Sr82": [2.12, 2.29, 0.77], "Sr83": [0.38, 5.51, 1.7], "Ti85": [7.28, 1.63, 10.76], "Ti89": [9.63, 3.42, 3.47], "Ti90": [9.98, 0.32, 9.31], "Ti91": [7.93, 9.2, 9.25], "Ti92": [11.32, 3.06, 8.16], "Ti93": [1.47, 9.36, 3.25], "Ti94": [11.72, 10.29, 6.42], "Ti98": [8.68, 10.32, 4.29], "Ti99": [2.21, 8.19, 0.66], "Ti102": [0.01, 10.74, 0.35], "Ti103": [1.03, 5.34, 10.14], "Ti105": [5.88, 5.27, 5.87], "Cu106": [10.01, 0.78, 6.28]}}, {"charge": "+2", "unpaired_electrons": 1, "carriers": "on or beside the defect", "lowest_of_the_charges_tried_at_fermi_levels": "above 0.67 eV and below 1.69 eV", "formation_energy_in_r2scan_ev": -2.2, "correction_included_in_hse06_ev": 0.75, "bonds_of_the_added_Cu": "O at 1.88, O at 1.90, O at 2.01, O at 2.06, Sr at 3.07 Å", "atoms_with_most_spin": [{"atom": "Cu106", "spin": 0.68}], "other_minima": [{"uncorrected_energy_over_this_in_hse06_ev": 0.1, "unpaired_electrons": 1}], "unpaired_electrons_tried_in_either_method": [1], "starts": {"HSE06": 3, "r²SCAN": 14}, "largest_force_ev_per_angstrom": 0.007, "relaxed_positions_of_atoms_that_moved_over_0.15_angstrom": {"O5": [8.16, 11.46, 3.11], "O8": [5.92, 1.04, 9.3], "O12": [9.1, 8.72, 3.43], "O17": [1.5, 9.84, -0.12], "O18": [11.05, 3.14, 2.29], "O20": [3.45, 1.76, 7.82], "O25": [8.38, 3.82, 2.12], "O29": [1.5, 7.16, 11.25], "O31": [1.4, 4.17, 8.76], "O33": [2.7, 9.68, 2.27], "O34": [6.49, 3.98, 4.41], "O35": [11.28, 11.07, 10.32], "O38": [9.96, 2.34, 4.82], "O44": [9.0, 10.34, 8.97], "O49": [0.05, 8.66, 6.7], "O51": [1.2, 10.72, 4.69], "O52": [0.69, 2.29, 6.58], "O53": [10.12, 11.11, 5.36], "O54": [0.18, 0.78, 0.59], "O55": [2.08, 4.63, 11.4], "O57": [7.28, 10.02, 5.28], "O58": [4.91, 1.69, 3.68], "O63": [10.1, 5.14, 3.95], "Sr64": [5.63, 11.12, 3.82], "Sr66": [11.33, 0.74, 3.31], "Sr69": [1.57, 0.62, 8.99], "Sr73": [6.34, 2.57, 1.82], "Sr74": [8.25, 2.95, 6.99], "Sr77": [6.69, 11.31, 7.51], "Sr83": [0.38, 5.57, 1.66], "Ti89": [9.65, 3.54, 3.35], "Ti93": [1.38, 9.38, 3.3], "Ti94": [11.61, 10.4, 6.5], "Ti98": [8.72, 10.34, 4.33], "Cu106": [10.6, 1.16, 6.17]}}, {"charge": "+1", "unpaired_electrons": 0, "carriers": "on or beside the defect", "lowest_of_the_charges_tried_at_fermi_levels": "above 1.69 eV and below 3.96 eV", "formation_energy_in_r2scan_ev": -1.22, "correction_included_in_hse06_ev": 0.26, "bonds_of_the_added_Cu": "O at 1.84, O at 1.84, Sr at 2.89 Å", "unpaired_electrons_tried_in_either_method": [0, 2], "starts": {"HSE06": 1, "r²SCAN": 17}, "largest_force_ev_per_angstrom": 0.045, "relaxed_positions_of_atoms_that_moved_over_0.15_angstrom": {"O5": [8.63, 11.58, 3.11], "O6": [7.85, 4.87, 8.57], "O18": [11.02, 3.17, 2.29], "O25": [8.34, 3.88, 2.11], "O28": [6.83, 1.37, 5.94], "O33": [2.72, 9.86, 2.42], "O38": [9.88, 2.46, 4.81], "O53": [9.94, 10.23, 5.48], "O54": [0.16, 0.8, 0.6], "O58": [5.05, 1.46, 3.76], "O63": [10.08, 5.22, 3.93], "Sr66": [11.07, 0.71, 3.3], "Sr74": [8.28, 2.96, 7.11], "Ti89": [9.62, 3.61, 3.33], "Ti96": [6.09, 5.0, 8.77], "Cu106": [10.41, 1.28, 6.13]}}, {"charge": "0", "unpaired_electrons": 1, "carriers": "some trapped elsewhere in the film", "lowest_of_the_charges_tried_at_fermi_levels": "above 3.96 eV and below 4.12 eV", "formation_energy_in_r2scan_ev": 2.19, "bonds_of_the_added_Cu": "O at 1.86, O at 1.87, O at 2.36, Sr at 2.85 Å", "atoms_with_most_spin": [{"atom": "Ti94", "spin": 0.87, "from_the_added_atom_angstrom": 2.9, "bonds": "O at 1.92, O at 2.01, O at 2.01, O at 2.05, O at 2.06 Å"}], "unpaired_electrons_tried_in_either_method": [1], "starts": {"HSE06": 2, "r²SCAN": 17}, "largest_force_ev_per_angstrom": 0.032, "relaxed_positions_of_atoms_that_moved_over_0.15_angstrom": {"O5": [8.09, 11.51, 3.08], "O6": [7.87, 4.86, 8.54], "O11": [1.8, 10.87, 7.25], "O17": [1.49, 9.87, -0.17], "O25": [8.35, 3.88, 2.11], "O33": [2.67, 9.69, 2.22], "O35": [11.29, 11.12, 10.24], "O38": [9.86, 2.4, 4.75], "O44": [8.97, 10.37, 8.92], "O51": [1.23, 10.79, 4.58], "O53": [10.05, 10.76, 5.2], "O54": [0.17, 0.81, 0.57], "O56": [11.33, 10.29, 2.42], "O57": [7.17, 9.96, 5.23], "O58": [4.93, 1.66, 3.7], "O63": [10.1, 5.19, 3.94], "Sr64": [5.53, 11.07, 3.8], "Sr66": [11.24, 0.7, 3.34], "Sr68": [4.19, 5.34, 0.34], "Sr74": [8.3, 2.98, 7.02], "Sr77": [6.69, 11.3, 7.48], "Ti89": [9.65, 3.59, 3.31], "Ti94": [11.54, 10.32, 6.48], "Cu106": [10.28, 1.15, 6.08]}}, {"charge": "−1", "unpaired_electrons": 2, "carriers": "some trapped elsewhere in the film", "lowest_of_the_charges_tried_at_fermi_levels": "above 4.12 eV", "formation_energy_in_r2scan_ev": 6.03, "correction_included_in_hse06_ev": -0.05, "bonds_of_the_added_Cu": "O at 1.83, O at 1.84, Sr at 2.86 Å", "atoms_with_most_spin": [{"atom": "Ti94", "spin": 0.87, "from_the_added_atom_angstrom": 3.0, "bonds": "O at 1.93, O at 1.98, O at 1.99, O at 2.05, O at 2.10 Å"}, {"atom": "Ti99", "spin": 0.87, "from_the_added_atom_angstrom": 7.7, "bonds": "O at 1.86, O at 1.98, O at 2.08, O at 2.12, O at 2.25, O at 2.25 Å"}], "other_minima": [{"uncorrected_energy_over_this_in_hse06_ev": 0.71, "unpaired_electrons": 0, "carriers": "on or beside the defect"}], "unpaired_electrons_tried_in_either_method": [0, 2], "starts": {"HSE06": 2, "r²SCAN": 20}, "largest_force_ev_per_angstrom": 0.024, "relaxed_positions_of_atoms_that_moved_over_0.15_angstrom": {"O5": [8.56, 11.62, 3.01], "O6": [7.86, 4.92, 8.55], "O7": [0.51, 7.93, 2.33], "O17": [1.54, 10.01, -0.25], "O18": [11.01, 3.16, 2.28], "O21": [8.35, 1.27, 8.65], "O25": [8.32, 3.86, 2.1], "O28": [6.88, 1.38, 5.93], "O29": [1.26, 7.19, 11.35], "O33": [2.69, 9.74, 2.32], "O35": [11.21, 11.09, 10.22], "O38": [9.84, 2.43, 4.78], "O44": [8.95, 10.4, 8.82], "O48": [1.39, 6.9, 8.78], "O49": [0.05, 8.46, 6.89], "O51": [1.13, 10.78, 4.63], "O54": [0.18, 0.8, 0.53], "O56": [11.38, 10.27, 2.4], "O58": [5.15, 1.41, 3.72], "O63": [10.04, 5.19, 3.94], "Sr66": [11.03, 0.64, 3.3], "Sr69": [1.6, 0.64, 9.1], "Sr74": [8.3, 3.02, 7.07], "Sr77": [6.69, 11.31, 7.44], "Ti89": [9.6, 3.58, 3.32], "Ti94": [11.46, 10.29, 6.54], "Ti96": [6.09, 4.99, 8.76], "Cu106": [10.3, 1.22, 6.09]}}]}